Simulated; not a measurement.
{"formula": "ZrAs", "space_group": "R3m", "property": "plasma frequency and Fermi velocity", "method": {"name": "r²SCAN", "program": "The DFT code and BoltzTraP2 26.3.1", "known_error": "In our tests on 28 metals, its plasma frequencies missed the measured ones by 13% in the median and were mostly too high, most of all in the magnets Fe and FeSn, at 1.7 and 2.6 times the measured."}, "notes": ["BoltzTraP2 interpolated the bands from 663 irreducible k-points. The sums over the Fermi surface are at 300 K, without spin–orbit coupling. The plasma frequency is Drude's, unscreened. All electrons are taken to have one mean free path λ, which isn't calculated. Correlations that make electrons heavier are left out."], "structure": {"cell": {"a": 3.784, "c": 19.82}, "sites": [["Zr", "3a", 0, 0, 0], ["Zr", "3a", 0, 0, 0.1767], ["As", "3a", 0, 0, 0.4205], ["As", "3a", 0, 0, 0.5892]], "relaxed_in": "r²SCAN", "starting_structure": "a calculated one from the Alexandria database"}, "values": {"plasma_frequency_eV": 1.74, "rms_fermi_velocity_1e5_m_per_s": 3.18, "resistivity_times_mean_free_path_1e-16_ohm_m2": 53.6, "lowest_plasma_frequency_eV": 1.39, "highest_plasma_frequency_eV": 1.89, "resistivity_times_mean_free_path_along_best_axis_1e-16_ohm_m2": 45.2, "resistivity_times_mean_free_path_along_worst_axis_1e-16_ohm_m2": 85.5}, "ground_state": {"method": "r²SCAN", "program": "dft", "energy_above_hull_meV_per_atom": 43, "magnetic_order": "none"}, "notes_on_the_results": {"notes": ["The plasma frequency is 1.89 eV in the ab plane and 1.39 along c, with a root mean square of 1.74. On their own k-mesh, these sums have 0.23 states per eV and atom at the Fermi level.", "The resistivity times λ is 45.2 × 10⁻¹⁶ Ω m² in the ab plane and 85.5 along c, with a harmonic mean of 53.6.", "The remaining notes are on the crystal's structure and ground state.", "The crystal lies 43 meV per atom above another structure of this formula, a measured one (COD 9008970) in space group P6_3/mmc."]}, "run_times": {"this_property": ["r²SCAN single point with band energies, 5 runs (4 atoms, 578 k-points): from 6 s (bands at 98 k-points) to 72 s (bands at 320 k-points) on 4 vCPUs, summing to 2.0 min.", "BoltzTraP2, band interpolation and Boltzmann transport, 3 runs (4 atoms, 3 bands): from 3 s (98 irreducible k-points) to 4 s (663 irreducible k-points) on 4 vCPUs (AMD EPYC), summing to 10 s.", "Together these used 8.6 vCPU-minutes."]}}